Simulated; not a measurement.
{"formula": "PdPtCuAl", "space_group": "Pmmm", "property": "plasma frequency and Fermi velocity", "method": {"name": "r²SCAN", "program": "The DFT code and BoltzTraP2 26.3.1", "known_error": "In our tests on 28 metals, its plasma frequencies missed the measured ones by 13% in the median and were mostly too high, most of all in the magnets Fe and FeSn, at 1.7 and 2.6 times the measured."}, "notes": ["BoltzTraP2 interpolated the bands from 1512 irreducible k-points. The sums over the Fermi surface are at 300 K, without spin–orbit coupling. The plasma frequency is Drude's, unscreened. All electrons are taken to have one mean free path λ, which isn't calculated. Correlations that make electrons heavier are left out."], "structure": {"cell": {"a": 3.455, "b": 3.957, "c": 3.996}, "sites": [["Pd", "1a", 0, 0, 0], ["Pt", "1g", 0, 0.5, 0.5], ["Cu", "1f", 0.5, 0.5, 0], ["Al", "1d", 0.5, 0, 0.5]], "relaxed_in": "r²SCAN", "starting_structure": "a calculated one from the Alexandria database"}, "values": {"plasma_frequency_eV": 4.71, "rms_fermi_velocity_1e5_m_per_s": 8.52, "resistivity_times_mean_free_path_1e-16_ohm_m2": 19.5, "lowest_plasma_frequency_eV": 4.0, "highest_plasma_frequency_eV": 5.78, "resistivity_times_mean_free_path_along_best_axis_1e-16_ohm_m2": 13.5, "resistivity_times_mean_free_path_along_worst_axis_1e-16_ohm_m2": 26.4}, "ground_state": {"method": "r²SCAN", "program": "dft", "energy_above_hull_meV_per_atom": 7, "magnetic_order": "none"}, "notes_on_the_results": {"notes": ["The plasma frequency is 5.78 eV along a, 4.13 along b and 4.00 along c, with a root mean square of 4.71. On their own k-mesh, these sums have 0.16 states per eV and atom at the Fermi level.", "The resistivity times λ is 13.5 × 10⁻¹⁶ Ω m² along a, 23.7 along b and 26.4 along c, with a harmonic mean of 19.5."]}, "run_times": {"this_property": ["r²SCAN single point with band energies, 4 runs (4 atoms, 784 k-points): from 13 s (bands at 225 k-points) to 14 s (bands at 320 k-points) on 4 vCPUs (AMD EPYC), summing to 55 s.", "r²SCAN single point with band energies (4 atoms, 784 k-points, bands at 1,512 k-points): 12 s on 16 vCPUs (AMD EPYC).", "BoltzTraP2, band interpolation and Boltzmann transport, 3 runs (4 atoms, 4 bands): from 11 s (588 irreducible k-points) to 23 s (1,512 irreducible k-points) on 4 vCPUs (AMD EPYC), summing to 46 s.", "Together these used 9.9 vCPU-minutes."]}}